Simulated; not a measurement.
{"film": "amorphous In–Ga oxide (In:Ga = 1:1)", "defect": "one added H", "method": "Plane-wave PAW DFT in VASP 6.6.1, with the potentials In_d, Ga_d_GW, Zn, O and H, at 450 eV, in a periodic amorphous cell of about 72 metal atoms, made self-consistent at the one k-point (¼, ¼, ¼). Each run begins with a rough one in PBEsol, which in a charged cell gives a BRMIX warning, as it starts from neutral atoms. Every run is a single point at a structure that r²SCAN relaxed in our DFT code, in a cell that a learned potential had quenched. A defect's structure is a minimum from a search about one site. It needn't be the lowest there, nor its charge the stable one. The cell has one defect for about 100 O, and a uniform background cancels any charge. Its O are matched to the perfect film's by the least movement, which also names any vacant site, and a distance from the defect is from the nearest of that site and its H. r²SCAN and LAK are meta-GGAs, and HSE06 is a screened hybrid. A quadrupole coupling, as NMR sees it, is C_Q = eQV_zz/h, where V_zz is the largest principal value in size of the electric field gradient at the nucleus, with the atoms at rest and no spin. η is that tensor's asymmetry, from 0 to 1, and near 1 the sign of C_Q means little. Q is 2.85783 for ²H, −25.58 for ¹⁷O, 772 for ¹¹⁵In, 107 for ⁷¹Ga and 122 for ⁶⁷Zn, in mb (Pyykkö, Mol. Phys. 116, 1328, 2018), the last good to 8%. The cores are frozen, so their polarisation is left out. The atoms described are any H, any hydroxyl's O, the nearest metal to any H on metal and, where electrons are trapped, the nearby metal or pair of metals whose spheres gain most s electrons in r²SCAN. Beside an H, those must also match the metals that hold the electrons in our DFT code. If that leaves no O or no metal, the most changed one is added, which is that within 4 Å whose 1s level the defect moves most, up or down. In, Ga and Zn count as bonded to O within 2.65, 2.35 and 2.5 Å, and to H within 2.45, 2.2 and 2.25, and H to O within 1.3.", "film's_making": "The film is modelled by 8 cubic, periodic and stoichiometric cells of 180 atoms, with no surface and no hydrogen of their own. A learned potential cooled each from a melt, at 10 K/ps from 1,900 to 700 K, at no pressure. r²SCAN relaxed the cells to zero pressure, though a cube keeps a shear stress of about 1 GPa, and aged them: it put a vacancy (neutral, and +2) or a proton at each O, or a hydride beside each metal atom, relaxed, undid that and relaxed again, and kept any form that was over 0.04 eV lower with no O–O or metal–metal bond. A wider search can still find lower ones. A sputtered or ALD film isn't made so, and its structure may differ.", "known_errors": "Against PySCF's r²SCAN with all electrons in 11 small molecules, the gradients at In, Ga and Zn were on average 10 to 12% too small with the usual potentials, and 2 to 4% with semicore ones, which free the next s and p shells. With either they were about 4% too small at O, and 3% too large at H. In four cells of amorphous InGaZnO₄, semicore potentials raised In's by 10%, Ga's by 9% and Zn's by 4%. No value here is corrected for that. In five defects' cells with the usual potentials, a cutoff of 600 eV or four k-points moved an element's in r²SCAN by under 1% on average. No larger cell was tried, and no second code has repeated a film.", "lab_check": "Against seven measured couplings of Zn, Ga and O in crystalline oxides and hydroxides, r²SCAN's median miss was 20%, which misses our bar of 15%, LAK's 20% and HSE06's 18%. r²SCAN's were 20 to 26% too small at three Ga, 43% at the one Zn, and up to 17% too large at three O. With semicore potentials, which we tried afterwards, its median miss was 18%. We found none at In or H, or in a film.", "series": "Quadrupole couplings: added H atoms in amorphous In–Ga oxide (In:Ga = 1:1)", "cell": {"name": "cell 6, site 76", "atoms_with_no_defect": "In36 Ga36 O108", "side_Å": 13.23, "film's_density_g/cm³": 6.02}, "charge": "−1", "hydrogen_is": "a hydroxyl", "atoms_within_4_Å_of_the_defect_or_described_below,_by_their_numbers_in_this_cell,_xyz_in_Å": "H 180: 0.00 0.00 0.00; O 155: 0.37 -0.17 0.93; O 107: -0.66 0.50 -1.30; Ga 53: 0.43 -1.93 1.35; Ga 58: -2.34 0.93 -0.61; Ga 50: 1.13 1.19 2.02; In 26: 0.67 2.22 -1.32; O 76: -2.77 -0.35 0.74; O 90: 0.46 2.64 1.11; O 116: -0.10 -2.93 -0.09; O 126: 2.54 1.36 -1.11; In 25: -1.35 -0.48 -3.12; O 97: -2.69 2.14 0.83; O 156: 0.35 -1.88 -2.98; O 87: 3.01 -1.85 -1.07; O 102: 2.95 1.08 2.00; O 148: -3.21 -0.24 -1.88; O 73: 0.68 0.58 3.68; O 160: 2.01 -2.44 2.14; O 132: -0.63 -2.67 2.68; In 2: 1.41 -3.15 -1.68; Ga 40: -3.21 0.77 2.18; In 4: -1.13 3.75 -2.68", "about_this_form": ["Its H is bonded as at charge +1, and metals nearby trap the two further electrons. Except in Ga-rich films with no In, such forms nearly always lie over their site's form at +1 in HSE06, even with the Fermi level at the conduction edge."], "nuclei": [{"nucleus": "²H of atom 180", "is": "a hydroxyl's H", "neighbours_(and_how_many_O_each_metal_has)": "nearest O at 1.016 and 1.54 Å; its O has Ga at 1.81 Å (4 O), Ga at 1.90 Å (4 O)", "C_Q_MHz": {"r²SCAN": 0.155, "LAK": 0.151, "HSE06": 0.154}, "η": {"r²SCAN": 0.17, "LAK": 0.17, "HSE06": 0.17}}, {"nucleus": "¹⁷O of atom 155", "is": "a hydroxyl's O", "neighbours_(and_how_many_O_each_metal_has)": "Ga at 1.81 Å (4 O), Ga at 1.90 Å (4 O); H at 1.016 Å", "from_the_defect_Å": 1.02, "in_the_perfect_film": "Ga at 1.81 Å (4 O), Ga at 1.88 Å (4 O), In at 2.10 Å (5 O)", "moved_from_there_Å": 0.19, "in_the_perfect_film_in_r²SCAN": {"C_Q_MHz": 5.15, "η": 0.32}, "C_Q_MHz": {"r²SCAN": 6.8, "LAK": 6.48, "HSE06": 7.01}, "η": {"r²SCAN": 0.39, "LAK": 0.48, "HSE06": 0.36}}, {"nucleus": "¹¹⁵In of atom 26", "is": "a metal with a share of the trapped electrons", "neighbours": "O at 2.07, 2.17, 2.48 and 2.62 Å; nearest metal In at 2.73 Å", "from_the_defect_Å": 2.67, "in_the_perfect_film": "O at 2.01, 2.07, 2.10, 2.12 and 2.51 Å; nearest metal Ga at 3.28 Å", "moved_from_there_Å": 2.15, "s_electrons_gained_in_r²SCAN": 0.18, "in_the_perfect_film_in_r²SCAN": {"C_Q_MHz": -251, "η": 0.7}, "C_Q_MHz": {"r²SCAN": -474, "LAK": -485, "HSE06": -502}, "η": {"r²SCAN": 0.68, "LAK": 0.66, "HSE06": 0.66}}, {"nucleus": "¹¹⁵In of atom 4", "is": "a metal with a share of the trapped electrons", "neighbours": "O at 2.03, 2.11 and 2.27 Å; nearest metal In at 2.73 Å", "from_the_defect_Å": 4.74, "in_the_perfect_film": "O at 2.01, 2.05, 2.09 and 2.15 Å; nearest metal In at 3.16 Å", "moved_from_there_Å": 1.1, "s_electrons_gained_in_r²SCAN": 0.09, "in_the_perfect_film_in_r²SCAN": {"C_Q_MHz": 329, "η": 0.68}, "C_Q_MHz": {"r²SCAN": 327, "LAK": 330, "HSE06": 344}, "η": {"r²SCAN": 0.62, "LAK": 0.62, "HSE06": 0.62}}], "other_atoms_within_4_Å": {"columns": "the atom (and its neighbours), its distance from the defect in Å, C_Q in MHz in the perfect film in r²SCAN, the same here in r²SCAN, LAK and HSE06, and η here in r²SCAN", "rows": ["O 107 (In2Ga) 1.54 4.26 3.35 3.15 3.55 0.49", "Ga 53 (4 O) 2.40 15.2 12.3 12.3 12.8 0.32", "Ga 58 (5 O) 2.59 -23.2 14.4 14.4 14.7 0.64", "Ga 50 (4 O) 2.60 -14.1 20.8 20.9 21.6 0.50", "O 76 (InGa2) 2.89 3.07 3.11 2.83 3.29 0.92", "O 90 (In2Ga2, was InGa2) 2.90 4.59 -3.28 -3.14 -3.37 0.65", "O 116 (InGa2) 2.93 4.49 4.31 4.04 4.46 0.40", "O 126 (In3) 3.09 5.44 4.16 3.85 4.38 0.64", "In 25 (6 O) 3.43 -154 128 126 135 0.88", "O 97 (In2Ga2) 3.54 1.54 1.22 1.23 1.23 0.39", "O 156 (In3Ga, was In4) 3.54 0.61 3.17 2.93 3.34 0.24", "O 87 (In2Ga, was In3Ga) 3.69 -3.84 5.58 5.21 5.80 0.70", "O 102 (InGa2) 3.72 5.38 5.27 4.94 5.41 0.07", "O 148 (In3Ga) 3.73 -1.94 -2.10 -1.96 -2.21 0.10", "O 73 (In2Ga) 3.79 4.23 4.42 3.99 4.72 0.82", "O 160 (In2Ga) 3.82 3.88 3.86 3.60 4.01 0.24", "O 132 (InGa2) 3.84 5.08 4.91 4.65 5.09 0.43", "In 2 (5 O) 3.84 314 -287 -285 -303 0.96", "Ga 40 (5 O) 3.96 17.4 15.7 15.8 16.3 0.44"]}, "run_times": ["r²SCAN ground state, with core levels and field gradients, in VASP, 2 runs (180 to 181 atoms): 664 to 665 s each on 16 vCPUs (AMD EPYC, Intel Xeon).", "LAK ground state, with core levels and field gradients, in VASP (181 atoms): 1,023 s on 16 vCPUs (AMD EPYC).", "HSE06 ground state, with core levels and field gradients, in VASP (181 atoms): 2,769 s on 16 vCPUs (Intel Xeon)."]}